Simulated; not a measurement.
{"formula": "ScHf3S6", "space_group": "C2/m", "property": "relaxed structure and formation energy", "method": {"name": "r²SCAN", "program": "dft", "known_error": "On compounds other than oxides and halides in our tests, it missed measured formation enthalpies by 0.06 eV per atom and volumes by 1.6% on average. Its competing phases and elements may have used one too. Put on one zero, their energies agreed within 0.13 meV per atom in nine of ten, but about one magnetic run in fifty ended in another state."}, "notes": ["A learned potential took the relaxation's first steps, and DFT finished it. No distortion of lower symmetry was looked for, except any that an order of spins or orbitals brings, so the crystal may be unstable against one.", "The values with spin–orbit coupling rest on a further run, with no atom moved. All the others leave it out.", "The hull is built from a list of measured and predicted phases of these elements, in the same method. Most of those were relaxed by a learned potential and then loosely by DFT, which in a few left the potential's cell as it was.", "In our tests the cohesive energies of 22 transition metals missed by 0.4 eV per atom on average, and a compound carries its elements' errors in proportion.", "The states at the Fermi level are averaged over about 0.1 eV.", "A label such as Hf1 counts that element's sites, in the structure's order.", "The formation energy is relative to hcp Sc (ferromagnetic in r²SCAN, unlike the real metal; the moments lower that metal by about 40 meV per Sc atom), hcp Hf and orthorhombic S₈.", "Our list of phases has no other structure of this formula, so none was compared."], "values": {"formation_energy_eV_per_atom": -1.866, "energy_above_hull_meV_per_atom": 16, "cohesive_energy_eV_per_atom": 5.95, "band_gap_eV": 0.0, "states_at_fermi_level_per_eV_per_atom": 0.47, "unenhanced_sommerfeld_coefficient_mJ_per_K2_per_mol_of_atoms": 1.1, "density_g_per_cm3": 6.41, "volume_Å3_per_atom": 20.02, "magnetic_order": "none", "formation_energy_with_spin_orbit_eV_per_atom": -1.863, "band_gap_with_spin_orbit_eV": 0.0, "states_at_fermi_level_with_spin_orbit_per_eV_per_atom": 0.47, "dimensions_of_bonding": 3, "is_polar": false, "nearest_neighbours_Å": {"Hf–S": 2.53, "Sc–S": 2.57}, "neighbours": {"Sc": "6 S (2 at 2.57 and 4 at 2.58 Å) [ScS₆ octahedron]", "Hf1": "6 S (4 at 2.54 and 2 at 2.56 Å) [HfS₆ octahedron]", "Hf2": "6 S (2 at 2.53, 2 at 2.58 and 2 at 2.59 Å) [HfS₆ octahedron]", "S1": "3 Hf (1 at 2.56 and 2 at 2.58 Å) and 1 Sc at 2.57 Å", "S2": "3 Hf (1 at 2.53, 1 at 2.54 and 1 at 2.59 Å) and 1 Sc at 2.58 Å"}, "shortest_distances_of_other_pairs_Å": {"Sc–Hf": 3.54, "Hf–Hf": 3.57}, "lowest_mixture_of_other_formulas": [{"formula": "ScHf4S8", "space_group": "R-3m", "share_of_atoms": 0.812, "formation_energy_eV_per_atom": -1.87, "structure_is_by_analogy": true}, {"formula": "HfS", "space_group": "P-6m2", "share_of_atoms": 0.1, "formation_energy_eV_per_atom": -1.689, "structure_is_from": "the Materials Project"}, {"formula": "Sc3S4", "space_group": "C2/m", "share_of_atoms": 0.087, "formation_energy_eV_per_atom": -2.217, "structure_is_by_analogy": true}], "energy_above_that_mixture_meV_per_atom": 16}, "structure": {"cell": {"a": 6.294, "b": 10.787, "c": 6.261, "beta": 109.59}, "sites": [["Sc", "2a", 0, 0, 0], ["Hf", "2d", 0, 0.5, 0.5], ["Hf", "4g", 0, 0.328, 0], ["S", "4i", 0.2533, 0, 0.7522], ["S", "8j", 0.2474, 0.3322, 0.7434]], "relaxed_in": "r²SCAN", "before_relaxation": {"source": "a calculated one, made by putting other elements into a structure from the Materials Project or the Crystallography Open Database and relaxing it with the learned potential PET-OMat", "space_group": "C2/m", "cell": {"a": 6.282, "b": 10.784, "c": 6.29, "beta": 109.45}, "sites": [["Sc", "2a", 0, 0, 0], ["Hf", "2d", 0, 0.5, 0.5], ["Hf", "4g", 0, 0.3278, 0], ["S", "4i", 0.2528, 0, 0.7518], ["S", "8j", 0.2471, 0.3315, 0.7416]]}}, "notes_on_the_results": {"notes": ["Through its 6 S, Sc shares edges with 8 Hf, and corners with 2 Hf. Through its 6 S, Hf1 shares edges with 2 Sc and 4 Hf, and corners with 2 Sc and 4 Hf (Hf–S–Hf 177°). Through its 6 S, Hf2 shares edges with 3 Sc and 5 Hf, and corners with 2 Hf (Hf–S–Hf 177°).", "No lower state came from starting with parallel or opposed spins."]}, "run_times": {"relaxation_and_ground_state": ["The learned potential PET-MAD, first guess at the structure, which DFT may not use (10 atoms): 10 s on 4 vCPUs (Intel Xeon).", "r²SCAN single point, 3 runs (10 atoms): from 14 s (60 k-points, spin-polarised) to 18 s (192 k-points, light settings) on 4 vCPUs (AMD EPYC), summing to 49 s.", "r²SCAN single point, 9 runs: from 10 s (10 atoms, 180 k-points, spin-polarised, light settings) to 30 s (20 atoms, 96 k-points, spin-polarised, light settings) on 16 vCPUs (AMD EPYC), summing to 2.4 min.", "r²SCAN relaxation, 2 runs (10 atoms): 15 s (192 k-points, 5 steps) and 22 s (8×8×8 k-mesh, 4 steps) on 16 vCPUs (AMD EPYC).", "r²SCAN single point with band energies (10 atoms, 240 k-points, bands at 306 k-points): 22 s on 16 vCPUs (AMD EPYC).", "r²SCAN single point with density of states (10 atoms, 96 k-points, 768-point k-mesh for the density of states): 13 s on 16 vCPUs (AMD EPYC).", "r²SCAN+SOC single point with density of states (10 atoms, 96 k-points, 768-point k-mesh for the density of states): 29 s on 16 vCPUs (AMD EPYC).", "Together these used 69 vCPU-minutes."]}}